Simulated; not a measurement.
{"formula": "Ba9Mg4N", "space_group": "I4/m", "property": "electric field gradients and quadrupole couplings", "method": {"name": "r²SCAN", "program": "dft", "known_error": "These runs use the DFT code's usual PAW data, as the ground state did."}, "notes": ["The gradients are for atoms at rest. Vzz is the tensor's principal value of largest size. A coupling is the size of eQVzz/h, for the isotope's tabulated quadrupole moment Q (Stone, IAEA, INDC(NDS)-0833, 2021). A site's number counts its element's sites in the structure's order."], "caution": "Some of these results are doubtful; see the notes after them.", "structure": {"cell": {"a": 14.414, "c": 6.143}, "sites": [["Ba", "2a", 0, 0, 0], ["Ba", "8h", 0.1036, 0.3678, 0], ["Ba", "8h", 0.3345, 0.5839, 0], ["Mg", "8h", 0.1255, 0.7609, 0], ["N", "2b", 0, 0, 0.5]], "relaxed_in": "r²SCAN", "starting_structure": "a calculated one, made by putting other elements into a structure from the Materials Project or the Crystallography Open Database and relaxing it with the learned potential PET-OMat"}, "values": {"sites": {"Ba1": {"Vzz_1e21_V_per_m2": -12.8, "asymmetry": 0.2, "isotope": "137Ba", "quadrupole_coupling_size_MHz": 72.8, "highest_NQR_line_MHz": 36.6}, "Ba2": {"Vzz_1e21_V_per_m2": -3.9, "asymmetry": 0.39, "isotope": "137Ba", "quadrupole_coupling_size_MHz": 22.3, "highest_NQR_line_MHz": 11.4}, "Ba3": {"Vzz_1e21_V_per_m2": -15.8, "asymmetry": 0.24, "isotope": "137Ba", "quadrupole_coupling_size_MHz": 90.4, "highest_NQR_line_MHz": 45.6}, "Mg": {"Vzz_1e21_V_per_m2": 0.37, "asymmetry": 0.59, "isotope": "25Mg", "quadrupole_coupling_size_MHz": 1.77, "highest_NQR_line_MHz": 0.502}, "N": {"Vzz_1e21_V_per_m2": 2.78, "asymmetry": 0.01, "Vzz_axis": "along c", "isotope": "14N", "quadrupole_coupling_size_MHz": 1.37, "highest_NQR_line_MHz": 1.03}}}, "ground_state": {"method": "r²SCAN", "program": "dft", "energy_above_hull_meV_per_atom": null, "magnetic_order": "antiferromagnetic", "kind_of_order_is_decided_in_this_method": false}, "notes_on_the_results": {"notes": ["At Ba1, Ba2, Ba3 and Mg, a coarser mesh of k-points may change the gradient by up to a quarter, or by 0.04 × 10²¹ V/m² where it is small.", "The gradients are those of the magnetic state, whose order, uneven filling of the orbitals or slight distortion can give a site a gradient or an asymmetry that the structure's symmetry forbids. Where it makes a site's atoms differ, the largest is given. Vzz runs from −3.90 to −2.37 at Ba2 and from −15.8 to −14.6 at Ba3. An NQR line leaves out the hyperfine field of that order, which would split it.", "The remaining notes are on the crystal's structure and ground state.", "The magnetic order is undecided, since the lowest states are too close to rank with confidence. Only some starts reach its moments, and DFT often gives such a metal moments that the real one lacks, so this one's may not be real.", "In its magnetic order, a distortion strains the crystal by up to 1.5% and shifts atoms by up to 0.09 Å, which is averaged out in the structure that is given.", "We don't give the energy above the hull, which is in doubt."]}, "run_times": {"this_property": ["r²SCAN single point with electric field gradients (14 atoms, 375 k-points, spin-polarised): 15 min on 16 vCPUs (Intel Xeon).", "r²SCAN single point with electric field gradients on a coarser k-mesh as a check (14 atoms, 160 k-points, spin-polarised): 4.8 min on 16 vCPUs (Intel Xeon).", "Together these used 5.2 vCPU-hours."]}}